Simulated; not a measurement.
{"formula": "AlBO3", "space_group": "R-3c", "property": "electronic permittivity and Born charges", "method": {"name": "HSE06 perturbation theory, with the ions held, on the structure from r²SCAN", "program": "dft", "known_error": "In our tests of HSE06 on 19 crystals without moments, the electronic permittivity was typically 2% from the measured one, and at worst 35% too low."}, "notes": ["The indices and the reflectance, at normal incidence, hold well below the gap and above the vibrations, and the polarisability is by Clausius and Mossotti's relation. A single permittivity is a mean over directions, and the single index and the reflectance follow from the mean electronic permittivity. The principal indices are listed lowest first, and the birefringence is their spread.", "Tensors have x along a and y in the plane of a and b, and a Born tensor is that of the atom at its site's listed position, with a row for each direction of the field.", "The structure's stability wasn't tested in HSE06.", "The remaining notes are on the crystal's structure and ground state.", "The gap in r²SCAN is typically 20 to 30% too narrow, by our tests."], "structure": {"cell": {"a": 4.465, "c": 13.753}, "sites": [["Al", "6b", 0, 0, 0], ["B", "6a", 0, 0, 0.25], ["O", "18e", 0.3085, 0, 0.25]], "relaxed_in": "r²SCAN", "starting_structure": "a measured one from the Crystallography Open Database"}, "values": {"electronic_permittivity": 3.01, "refractive_index": 1.73, "principal_refractive_indices": [1.685, 1.759, 1.759], "birefringence": 0.074, "reflectance_below_the_gap": 0.072, "electronic_polarisability_Å3_per_formula_unit": 3.79, "electronic_permittivity_tensor": [[3.1, 0, 0], [0, 3.1, 0], [0, 0, 2.84]], "born_charges_e": [{"site": "Al", "mean": 3.19, "tensor": [[3.22, 0.21, 0], [-0.21, 3.22, 0], [0, 0, 3.12]]}, {"site": "B", "mean": 2.27, "tensor": [[2.75, 0, 0], [0, 2.75, 0], [0, 0, 1.32]]}, {"site": "O", "mean": -1.82, "tensor": [[-2.36, 0, 0], [0, -1.62, -0.29], [0, -0.23, -1.48]]}]}, "ground_state": {"method": "r²SCAN", "program": "dft", "energy_above_hull_meV_per_atom": 2, "magnetic_order": "none"}, "run_times": {"this_property": ["HSE06 single point (10 atoms, 50 k-points): 6 s on 16 vCPUs (AMD EPYC).", "HSE06 DFPT permittivity and Born charges with their ground state (10 atoms, 50 k-points, 72-point k-mesh for the field's response in a reduced basis, 400-point k-mesh for the sum of the electric susceptibility, 3×3×3 k-mesh for the exact exchange in that response): 4.5 min on 16 vCPUs (AMD EPYC).", "Together these used 74 vCPU-minutes."]}}